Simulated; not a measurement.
{"formula": "SrPtAl9", "space_group": "P6_3/mmc", "property": "optical response and colour of a metal", "method": {"name": "r²SCAN", "program": "dft", "known_error": "In our tests on 21 metals, its reflectance near 633 nm missed the measured one by 4 percentage points in the median, but by 19 to 28 in copper, TiN and AuAl₂, and in an earlier test by 38 in VN."}, "notes": ["The spectrum is that of independent particles, without local fields or spin–orbit coupling. The free electrons' damping isn't calculated, but taken as 0.1 eV. The transitions between bands are smeared by 0.1 eV, and their lifetimes, which would smooth peaks and dips, are left out.", "A reflectance is a flat surface's at normal incidence, and the colour is that of its mirror reflection in daylight. They and ε are means over polarisations. The film is free-standing and has that mean ε, and the sunlight is AM1.5G. The sphere is far smaller than the wavelength, and a value for a range is a mean over photon energy. The dip is the lowest clear local minimum from 390 to 750 nm, and its place is only rough.", "The lowest plasmon is taken as the first energy at which ε₁ rises through zero with an ε₂ under 2, or under 5 if that zero is sharp. The strongest peak of energy loss can lie far higher. Over 8 eV ε₁ often grazes zero, so the plasmon can be many eV wide, and another zero could have counted. Its energy hasn't been tested against measurement."], "structure": {"cell": {"a": 7.624, "c": 8.206}, "sites": [["Sr", "2b", 0, 0, 0.25], ["Pt", "2c", "1/3", "2/3", 0.25], ["Al", "6h", 0.5276, 0.0552, 0.25], ["Al", "12k", 0.2086, 0.4172, 0.0078]], "relaxed_in": "r²SCAN", "starting_structure": "a guess, made by putting other elements into another crystal's structure, and relaxing or resizing it with learned potentials"}, "values": {"unscreened_plasma_energy_of_free_electrons_eV": 4.16, "least_unscreened_plasma_energy_over_polarisations_eV": 3.97, "polarisation_of_plasmon_and_onset": "none, as they are those of the mean ε", "lowest_plasmon_eV": 14.85, "interband_onset_eV": null, "reflectance_percent": {"450 nm": 69, "550 nm": 65, "633 nm": 66, "650 nm": 65}, "permittivity_at_633_nm": {"ε1": -8.2, "ε2": 38}, "dip_in_reflectance": {"wavelength_nm": 720, "reflectance_percent": 63}, "interband_ε2": {"0.5 eV": 54, "0.75 eV": 66, "1 eV": 58, "1.25 eV": 52, "1.5 eV": 40, "2 eV": 36, "3 eV": 20, "5 eV": 4.0}, "plasmonic_quality_−ε1/ε2_at_633_nm": 0.22, "colour_CIELAB": {"L*": 85, "a*": 2, "b*": -2, "C*": 3}, "sunlight_absorbed_by_an_opaque_piece_percent": 33, "daylight_through_a_10_nm_film_percent": 13, "width_of_hyperbolic_range_eV": 0.0, "absorption_of_a_small_sphere_in_water_um2_per_um3": {"400 to 700 nm": 8.6, "700 to 1350 nm": 3.3}, "mean_interband_ε2_from_800_to_2500_nm": 55}, "ground_state": {"method": "r²SCAN", "program": "dft", "energy_above_hull_meV_per_atom": 18, "magnetic_order": "none"}, "notes_on_the_results": {"notes": ["The free electrons' plasma energy is 4.16 eV (4.2 across c and 4.0 along c). The mean ε₁ first rises through zero at 0.53 eV, but with an ε₂ of 67 that is too damped to count as a plasmon. The lowest zero that is sharp, or has little loss, is the plasmon at 14.85 eV.", "Up to 8 eV, the mean ε₂ of the transitions between bands has a local peak of 66 at 0.8 eV. It is already over 1 at 0.3 eV, the lowest energy that is looked at, so no onset is given. A clear window, in which it stays under 1 just above the plasmon, is looked for only where the plasmon lies under 5 eV.", "At 633 nm, by axis, ε is −14 + 43i across c and 3.8 + 28i along c. Depending on the polarisation, it reflects 71% across c and 57% along c, a contrast of 14 points.", "The absorption of a small sphere of it in water has no strong, clear peak between 0.5 and 5 eV, but rises to 81 μm² per μm³ by 5 eV. The sphere's plasmon needs ε₁ near −3.5 and a small ε₂.", "From 0.95 eV to 2.73 eV, ε₁ is negative for one polarisation and positive for another, and that is the widest of several such stretches. But to count as hyperbolic it has to be larger in size than ε₂ in both, and no such range is 0.05 eV wide. Within that stretch it comes nearest at 2.28 eV, where ε is −14 + 28i across c and 6.0 + 27i along c."]}, "run_times": {"this_property": ["r²SCAN single point with independent-particle optics (22 atoms, 6×6×6 k-mesh, 198 bands, k·p interpolation between the k-points): 42 s on 16 vCPUs (AMD EPYC)."]}}